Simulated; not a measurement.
{"formula": "Fe5Ni2Pt", "space_group": "I4/mmm", "property": "relaxed structure and formation energy", "method": {"name": "r²SCAN", "program": "dft", "known_error": "On magnetic metals in our tests, it missed measured formation enthalpies by 0.08 eV per atom and volumes by 2% on average. Its competing phases and elements may have used any of our builds. Put on one zero, their energies agreed within 0.13 meV per atom in nine of ten, but about one magnetic run in fifty ended in another state."}, "notes": ["A learned potential took the relaxation's first steps, and DFT finished it. No distortion of lower symmetry was looked for, except any that an order of spins or orbitals brings, so the crystal may be unstable against one.", "The values with spin–orbit coupling rest on a further run, with no atom moved and the spins started along c. All the others leave it out.", "The hull is built from a list of measured and predicted phases of these elements, in the same method. Most of those were relaxed by a learned potential and then loosely by DFT, which in a few left the potential's cell as it was.", "In our tests the cohesive energies of 22 transition metals missed by 0.4 eV per atom on average, and a compound carries its elements' errors in proportion.", "The states at the Fermi level are averaged over about 0.1 eV.", "A label such as Fe1 counts that element's sites, in the structure's order.", "The formation energy is relative to ferromagnetic bcc Fe, ferromagnetic fcc Ni and fcc Pt.", "Our list of phases has no other structure of this formula, so none was compared.", "r²SCAN puts the magnetic metals Cr, Fe and Co too low in energy beside many of their compounds, so one that has been made can seem unstable, most of all where that element is among its competing phases. In our tests, the formation energies of CoSb, Co₂P, Zr₂Co, HfCo₂, FeGe, FeSi and Cr₃Si lay about 0.1 to 0.2 eV per atom above measured ones, but those of Pt's alloys with Cr or Fe (CrPt₃, FePt, FePt₃ and Fe₃Pt) lay about as far below.", "r²SCAN can give a metal moments that are too large, or that the real one lacks, and can choose the wrong order."], "structure": {"cell": {"a": 3.597, "c": 15.031}, "sites": [["Fe", "2a", 0, 0, 0], ["Fe", "8g", 0, 0.5, 0.1344], ["Ni", "4e", 0, 0, 0.2505], ["Pt", "2b", 0, 0, 0.5]], "relaxed_in": "r²SCAN", "before_relaxation": {"source": "a calculated one from the Alexandria database", "space_group": "I4/mmm", "cell": {"a": 3.629, "c": 14.858}, "sites": [["Fe", "2a", 0, 0, 0], ["Fe", "8g", 0, 0.5, 0.1325], ["Ni", "4e", 0, 0, 0.2502], ["Pt", "2b", 0, 0, 0.5]]}}, "values": {"formation_energy_eV_per_atom": -0.132, "energy_above_hull_meV_per_atom": 29, "cohesive_energy_eV_per_atom": 4.92, "band_gap_eV": 0.0, "states_at_fermi_level_per_eV_per_atom": 0.59, "unenhanced_sommerfeld_coefficient_mJ_per_K2_per_mol_of_atoms": 1.39, "density_g_per_cm3": 10.1, "volume_Å3_per_atom": 12.16, "magnetic_order": "ferromagnetic", "kind_of_order_is_decided_in_this_method": true, "net_moment_μB_per_formula_unit": 16.46, "formation_energy_with_spin_orbit_eV_per_atom": -0.131, "band_gap_with_spin_orbit_eV": 0.0, "states_at_fermi_level_with_spin_orbit_per_eV_per_atom": 0.59, "dimensions_of_bonding": 3, "is_polar": false, "nearest_neighbours_Å": {"Fe–Ni": 2.5, "Fe–Pt": 2.54}, "neighbours": {"Fe1": "4 Pt at 2.54 Å and 8 Fe at 2.70 Å [cuboctahedron]", "Fe2": "4 Ni (2 at 2.50 and 2 at 2.51 Å), 6 Fe (4 at 2.54 and 2 at 2.70 Å) and 2 Pt at 2.70 Å [cuboctahedron]", "Ni": "8 Fe (4 at 2.50 and 4 at 2.51 Å) and 4 Ni at 2.54 Å [cuboctahedron]", "Pt": "12 Fe (4 at 2.54 and 8 at 2.70 Å) [cuboctahedron]"}, "shortest_distances_of_other_pairs_Å": {"Pt–Pt": 3.6, "Ni–Pt": 3.75}, "lowest_mixture_of_other_formulas": [{"formula": "FeNi", "space_group": "P4/mmm", "share_of_atoms": 0.375, "formation_energy_eV_per_atom": -0.105, "structure_is_from": "the Materials Project"}, {"formula": "Fe5Pt", "space_group": "Cmmm", "share_of_atoms": 0.375, "formation_energy_eV_per_atom": -0.16, "structure_is_from": "Alexandria"}, {"formula": "Fe2NiPt", "space_group": "P4/mmm", "share_of_atoms": 0.25, "formation_energy_eV_per_atom": -0.246, "structure_is_from": "Alexandria"}], "energy_above_that_mixture_meV_per_atom": 29}, "run_times": {"relaxation_and_ground_state": ["The learned potential PET-OMat, first guess at the structure, which DFT may not use (8 atoms): 9 s on 4 vCPUs (Intel Xeon).", "r²SCAN single point, 13 runs: from 9 s (8 atoms, 100 k-points, spin-polarised) to 39 s (16 atoms, 256 k-points, spin-polarised, light settings) on 4 vCPUs (AMD EPYC), summing to 5.2 min.", "r²SCAN single point, 5 runs (spin-polarised, light settings): from 18 s (16 atoms, 256 k-points) to 32 s (32 atoms, 144 k-points) on 16 vCPUs (AMD EPYC), summing to 2.0 min.", "r²SCAN relaxation, 4 runs (spin-polarised): from 10 s (8 atoms, 512 k-points, 5 steps) to 69 s (16 atoms, 256 k-points, 10 steps) on 16 vCPUs (AMD EPYC), summing to 1.9 min.", "r²SCAN single point (16 atoms, 256 k-points, spin-polarised, light settings): 68 s on 16 vCPUs (AMD EPYC).", "r²SCAN single point with band energies (8 atoms, 1,125 k-points, bands at 184 k-points, spin-polarised): 15 s on 16 vCPUs (AMD EPYC).", "r²SCAN single point with density of states (8 atoms, 243 k-points, 1,944-point k-mesh for the density of states, spin-polarised): 14 s on 16 vCPUs (AMD EPYC).", "r²SCAN+SOC single point with density of states (8 atoms, 243 k-points, 1,944-point k-mesh for the density of states): 28 s on 16 vCPUs (AMD EPYC).", "Together these used 2.0 vCPU-hours."]}}